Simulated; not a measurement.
{"formula": "La3Fe2O10", "space_group": "C2/m", "property": "lattice thermal conductivity", "of": {"temperature_K": 300}, "method": {"name": "the phonons' Boltzmann equation with three-phonon, four-phonon and isotope scattering but none by electrons or spins, and wave-like tunnelling between branches, on forces from r²SCAN+U", "program": "The DFT code, phono3py 4.13 and FourPhonon 1.3, with our own scripts for the force constants", "known_error": "Our test against measurement left out runs that failed such a check."}, "notes": ["The crystal is taken as perfectly ordered, and any mixing of its elements on one kind of site, as in a solid solution, would usually lower the conductivity, and greatly if their masses differ widely.", "The forces are those of the ferromagnetic state that was calculated, at 0 K. Heat that the spins carry is left out, and so is their scattering of phonons. That scattering would lower the lattice's part, above all where the spins are disordered. In r²SCAN+U the crystal has no gap, or one of under 0.1 eV. Heat that electrons carry, which is most of a good metal's, is left out, and so is their scattering of phonons. In our test, InAs, InSb and black phosphorus, whose calculated gaps are under 0.1 eV, came within 13% of their measured conductivities. Cu, TiC and θ-TaN came within 15% of the lattice's part in published calculations that have that scattering, but W was 4 times as high. Al was about 2 to 3.5 times as high as published even without it. TiN, HfN, TaC and NbC, which were checked for their high values, were 4 to 9 times as high as published lattice parts.", "An element's sites are numbered in the order in which the structure lists them.", "The supercells' electrons are smeared by 0.2 eV, which weakens any anomaly that comes from the Fermi surface.", "Wavevectors q are in the reciprocal axes of the conventional cell.", "The remaining notes are on the crystal's structure and ground state.", "r²SCAN+U can choose the wrong magnetic order, or give one to a crystal that really has none."], "caution": "Some of these results are doubtful; see the notes after them.", "values": {"conductivity_W_per_m_K": null}, "structure": {"cell": {"a": 7.715, "b": 7.734, "c": 7.117, "beta": 114.9}, "sites": [["La", "2a", 0, 0, 0], ["La", "4h", 0, 0.2504, 0.5], ["Fe", "4i", 0.3525, 0, 0.8027], ["O", "4i", 0.0954, 0, 0.7213], ["O", "4i", 0.3212, 0, 0.5332], ["O", "4i", 0.3796, 0, 0.0768], ["O", "8j", 0.1505, 0.2623, 0.224]], "relaxed_in": "r²SCAN+U (U = 2.5 eV on Fe)", "starting_structure": "a guess, made by putting other elements into another crystal's structure, and relaxing or resizing it with learned potentials"}, "ground_state": {"method": "r²SCAN+U", "program": "dft", "energy_above_hull_meV_per_atom": 134, "magnetic_order": "ferromagnetic"}, "notes_on_the_results": {"notes": ["The conductivity isn't settled, since the fitted force constants miss the cubic forces by 25.7%, where the limit is 25%. That is a failure of the fit, which in a magnet or a metal can come of the electrons changing their state as the atoms move.", "The solution itself came to 1.96 W/(m K), as a mean over directions. That and the figures below may be far off, and count as no values. The force constants were fitted to the forces in 92 randomly displaced supercells, without the long-range forces of Born charges, which need a gap.", "By direction, the solution came to 2.00 W/(m K) along a, 2.09 along b and 1.67 along c, and its principal values are 1.67, 2.09 and 2.14. The lowest lies 8° from c.", "The heat capacity is 2.58 MJ/(m³ K). In displacements as large as classical thermal motion's, the cubic forces are 19% of the harmonic ones. The strongest bonds set that figure, which says little of a loosely held atom. Over all the modes, most of which carry little heat, the phonons' widths are on average 4.1% of their frequencies. Four-phonon collisions make 6% of the scattering of those that carry the heat.", "Half of the heat is carried by phonons below 47 cm⁻¹, and nine tenths below 222, in a spectrum that reaches 657. Half is carried by free paths of over 17 nm, in modes that hold 0.53% of the heat capacity. Half is carried by phonons that are faster than 2.6 km/s, and half by those that live longer than 6.3 ps. These medians follow whichever modes still carry the heat, so more scattering can raise them.", "By frequency, in steps of 50 cm⁻¹ from zero, the shares of the heat are 57, 24, 6, 3, 1, 1, 1, 1, 1 and 2%, with 4% above 500. By branch, counted from the lowest at each wavevector, the first 6 carry 22, 29, 23, 4, 2 and 2%, and the other 39 together 19%.", "These are the 8 modes with the largest shares of the heat on this mesh of 686 wavevectors, each with its number of equivalent wavevectors, its frequency, speed and lifetime, and their joint share: branch 3 at q = (0, 1/7, 0), ×2, 38 cm⁻¹, 5.8 km/s, 22 ps, 4.8%; branch 3 at q = (0, 0, 1/7), ×2, 34 cm⁻¹, 4.5 km/s, 26 ps, 3.8%; branch 2 at q = (1/7, 0, 0), ×2, 21 cm⁻¹, 4.5 km/s, 22 ps, 3.0%; branch 3 at q = (1/7, 0, 0), ×2, 37 cm⁻¹, 5.0 km/s, 17 ps, 2.9%; branch 2 at q = (1/7, 1/7, 0), ×4, 30 cm⁻¹, 3.2 km/s, 23 ps, 2.6%; branch 3 at q = (1/7, 1/7, 0), ×4, 50 cm⁻¹, 4.4 km/s, 10 ps, 2.4%; branch 3 at q = (0, 1/7, 1/7), ×4, 50 cm⁻¹, 4.6 km/s, 9.0 ps, 2.3%; branch 2 at q = (0, 1/7, 0), ×2, 18 cm⁻¹, 2.9 km/s, 42 ps, 2.2%. The modes nearest Γ also stand for the longer waves that the mesh misses, so their shares, and those of the lowest frequencies, depend on the mesh.", "It would be 6% higher without four-phonon scattering, the same with one isotope of each element, and the same by relaxation times, which treat every collision as resisting the flow. Tunnelling between modes gives 16% of it, or 0.31 W/(m K), which is left out of the shares of the heat above. Our own correction for the longest sound waves, which phono3py's mesh samples poorly, gives 13% of the conductivity. In grains of 100 nm, whose walls scatter every phonon, it is 1.58 W/(m K), or 81% as much. That includes 0.31 W/(m K) of tunnelling, which was calculated again with the walls' scattering added to the modes' widths. Of the heat in those grains, tunnelling aside, half is carried below 53 cm⁻¹ and nine tenths below 285, and the lowest three branches carry 66%. With tunnelling, the conductivity within such a grain is 1.60 W/(m K) along a, 1.67 along b and 1.38 along c. Tunnelling isn't calculated again for the mean values without four-phonon scattering and with one isotope of each element, but is held at 0.31 W/(m K).", "By the fitted force constants, the lowest optical mode at Γ is 74 cm⁻¹, with 91% of its kinetic energy on La (77% on La1 and 14% on La2); and the lowest mode of the waves that double the cell, at the zone-boundary point q = (1, 0, 0), is 39 cm⁻¹, with 81% of its kinetic energy on La (56% on La1 and 24% on La2) and 11% on O. Under 40 cm⁻¹ the fit can be off by tens of cm⁻¹, and can hide a weak instability. A mode can be low because its atoms are heavy, so these shares needn't show which atom is held most loosely.", "At 300 K its phonons are strongly damped. Heat then also shifts their frequencies, which is left out, and can change the value by a third or more.", "A separate calculation of its harmonic spectrum, by frozen waves, found no imaginary mode at its own wavevectors.", "The remaining notes are on the crystal's structure and ground state.", "The crystal comes out as a metal with its U, which suits insulators: a U favours moments, and an order of charges or orbitals that would open a gap can be missed."]}, "run_times": {"this_property": ["Drawing of randomly displaced supercells: 3 s on 4 vCPUs (AMD EPYC).", "r²SCAN+U single point, 96 runs (spin-polarised): from 40 s (45 atoms, 36 k-points) to 4.2 min (75 atoms, 60 k-points) on 16 vCPUs, summing to 2.6 h.", "phono3py and FourPhonon, phonon Boltzmann transport with three-phonon scattering and randomly sampled four-phonon processes, after a fit of force constants to given forces (15 atoms, 686 three-phonon q-points): 10 min on 16 vCPUs (AMD EPYC).", "Together these used 44 vCPU-hours."]}}